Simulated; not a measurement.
{"formula": "Sc4FeBi", "space_group": "C2/c", "property": "relaxed structure and formation energy", "method": {"name": "r²SCAN", "program": "our DFT code", "known_error": "On magnetic metals in our tests, it missed measured formation enthalpies by 0.08 eV per atom and volumes by 2% on average. Its competing phases and elements may have used any of our builds. Put on one zero, their energies agreed within 0.13 meV per atom in nine of ten, but about one magnetic run in fifty ended in another state."}, "notes": ["A learned potential took the relaxation's first steps, and DFT finished it. No distortion of lower symmetry was looked for, except any that an order of spins or orbitals brings, so the crystal may be unstable against one.", "The values with spin–orbit coupling rest on a further run, with no atom moved and the spins started along c. All the others leave it out. In our tests on six compounds, our DFT code and VASP differed by 0.01 eV per atom on average in the coupling's effect on the formation energy.", "The hull is built from a list of measured and predicted phases of these elements, in the same method. Most of those were relaxed by a learned potential and then loosely by DFT, which in a few left the potential's cell as it was.", "In our tests the cohesive energies of 22 transition metals missed by 0.4 eV per atom on average, and a compound carries its elements' errors in proportion.", "Without spin–orbit coupling, which lowers free atoms of Tl, Pb, Bi and Po, the cohesive energy is too high.", "The states at the Fermi level are averaged over about 0.1 eV.", "A label such as Sc1 counts that element's sites, in the structure's order.", "Our list of phases has no other structure of this formula, so none was compared.", "r²SCAN puts the magnetic metals Cr, Fe and Co too low in energy beside many of their compounds, so one that has been made can seem unstable, most of all where that element is among its competing phases. In our tests, the formation energies of CoSb, Co₂P, Zr₂Co, HfCo₂, FeGe, FeSi and Cr₃Si lay about 0.1 to 0.2 eV per atom above measured ones, but those of Pt's alloys with Cr or Fe (CrPt₃, FePt, FePt₃ and Fe₃Pt) lay about as far below.", "r²SCAN can give a metal moments that are too large, or that the real one lacks, and can choose the wrong order."], "structure": {"cell": {"a": 8.355, "b": 12.643, "c": 5.585, "beta": 112.22}, "sites": [["Sc", "8f", 0.106, 0.1666, 0.0643], ["Sc", "8f", 0.2258, 0.4268, 0.3555], ["Fe", "4e", 0, 0.9996, 0.25], ["Bi", "4e", 0, 0.6276, 0.25]], "relaxed_in": "r²SCAN", "before_relaxation": {"source": "a calculated one from the Alexandria database", "space_group": "C2/c", "cell": {"a": 8.395, "b": 12.531, "c": 5.633, "beta": 111.67}, "sites": [["Sc", "8f", 0.1061, 0.1594, 0.0605], ["Sc", "8f", 0.2307, 0.4287, 0.3605], ["Fe", "4e", 0, 0.9998, 0.25], ["Bi", "4e", 0, 0.6302, 0.25]]}}, "values": {"formation_energy_eV_per_atom": -0.309, "energy_above_hull_meV_per_atom": 62, "cohesive_energy_eV_per_atom": 4.15, "band_gap_eV": 0.0, "states_at_fermi_level_per_eV_per_atom": 0.55, "unenhanced_sommerfeld_coefficient_mJ_per_K2_per_mol_of_atoms": 1.29, "density_g_per_cm3": 5.41, "volume_Å3_per_atom": 22.76, "magnetic_order": "ferrimagnetic", "kind_of_order_is_decided_in_this_method": true, "net_moment_μB_per_formula_unit": 0.84, "formation_energy_with_spin_orbit_eV_per_atom": -0.294, "band_gap_with_spin_orbit_eV": 0.0, "states_at_fermi_level_with_spin_orbit_per_eV_per_atom": 0.56, "dimensions_of_bonding": 3, "is_polar": false, "nearest_neighbours_Å": {"Sc–Fe": 2.65, "Sc–Bi": 3.08}, "neighbours": {"Sc1": "2 Fe at 2.65 and 2.67 Å (63° apart), 2 Bi at 3.08 and 3.09 Å and 8 Sc at 3.17 to 3.64 Å", "Sc2": "2 Fe at 2.67 and 2.73 Å (62° apart), 3 Bi (1 at 3.08, 1 at 3.26 and 1 at 3.47 Å) and 8 Sc at 3.17 to 3.64 Å", "Fe": "8 Sc (2 at 2.65, 4 at 2.67 and 2 at 2.73 Å) and 2 Fe at 2.79 Å", "Bi": "10 Sc at 3.08 to 3.47 Å"}, "lowest_mixture_of_other_formulas": [{"formula": "Sc2Bi", "space_group": "P4/nmm", "share_of_atoms": 0.5, "formation_energy_eV_per_atom": -0.66, "structure_is_by_analogy": true}, {"formula": "ScFe2", "space_group": "Fd-3m", "share_of_atoms": 0.25, "formation_energy_eV_per_atom": -0.164, "structure_is_from": "the Materials Project"}, {"formula": "Sc", "share_of_atoms": 0.25}], "energy_above_that_mixture_meV_per_atom": 62}, "notes_on_the_results": {"notes": ["The formation energy is relative to hcp Sc (ferromagnetic in r²SCAN, unlike the real metal; the moments lower that metal by about 40 meV per Sc atom), ferromagnetic bcc Fe and rhombohedral Bi."]}, "run_times": {"relaxation_and_ground_state": ["The learned potential PET-OMat, first guess at the structure, which DFT may not use (12 atoms): 18 s on 4 vCPUs (AMD EPYC).", "Our DFT code, r²SCAN single point, 2 runs (12 atoms): 20 s (175 k-points, light settings) and 28 s (36 k-points, spin-polarised) on 4 vCPUs (AMD EPYC).", "Our DFT code, r²SCAN single point, 21 runs (spin-polarised): from 18 s (12 atoms, 175 k-points, light settings) to 1.9 min (24 atoms, 160 k-points) on 16 vCPUs (AMD EPYC), summing to 20 min.", "Our DFT code, r²SCAN relaxation, 4 runs: from 24 s (12 atoms, 175 k-points, 7 steps) to 2.3 min (24 atoms, 90 k-points, spin-polarised, 9 steps) on 16 vCPUs (AMD EPYC), summing to 4.0 min.", "Our DFT code, r²SCAN single point, 4 runs (12 atoms, spin-polarised, light settings): from 34 s (160 k-points) to 52 s (175 k-points) on 16 vCPUs (AMD EPYC), summing to 2.8 min.", "Our DFT code, r²SCAN single point with band energies (12 atoms, 320 k-points, bands at 222 k-points, spin-polarised): 72 s on 16 vCPUs (AMD EPYC).", "Our DFT code, r²SCAN single point with density of states (12 atoms, 90 k-points, 720-point k-mesh for the density of states, spin-polarised): 42 s on 16 vCPUs (AMD EPYC).", "Our DFT code, r²SCAN+SOC single point with density of states (12 atoms, 90 k-points, 720-point k-mesh for the density of states): 2.1 min on 16 vCPUs (AMD EPYC).", "Together these used 8.3 vCPU-hours."]}}